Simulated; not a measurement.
{"formula": "FeNbO4", "space_group": "Pna2_1", "property": "relaxed structure and formation energy", "method": {"name": "r²SCAN+U (U = 2.5 eV on Fe)", "program": "dft", "known_error": "On oxides and halides with a U in our tests, it missed measured formation enthalpies by 0.03 eV per atom and volumes by 1% on average. Its competing phases and elements may have used any of our builds. Put on one zero, their energies agreed within 0.13 meV per atom in nine of ten, but about one magnetic run in fifty ended in another state."}, "notes": ["A learned potential took the relaxation's first steps, and DFT finished it. No distortion of lower symmetry was looked for, except any that an order of spins or orbitals brings, so the crystal may be unstable against one.", "The hull is built from a list of measured and predicted phases of these elements, in the same method. Most of those were relaxed by a learned potential and then loosely by DFT, which in a few left the potential's cell as it was.", "The energies of the metals with a U, and of O₂, F₂ and Cl₂, each have a shift that is fitted to measured formation enthalpies.", "A label such as O1 counts that element's sites, in the structure's order.", "The formation energy is relative to Fe's fitted energy, bcc Nb and O₂'s fitted energy.", "In our tests on oxides, the gap in r²SCAN with a U missed measured ones by 0.5 eV on average, and was about as often too wide as too narrow.", "r²SCAN+U can choose the wrong magnetic order, or give one to a crystal that really has none."], "values": {"formation_energy_eV_per_atom": -2.454, "energy_above_hull_meV_per_atom": 20, "band_gap_eV": 2.59, "gap_is_direct": false, "least_direct_gap_eV": 2.73, "density_g_per_cm3": 5.37, "volume_Å3_per_atom": 10.96, "magnetic_order": "antiferromagnetic", "kind_of_order_is_decided_in_this_method": true, "net_moment_μB_per_formula_unit": 0.0, "dimensions_of_bonding": 3, "is_polar": true, "nearest_neighbours_Å": {"Nb–O": 1.89, "Fe–O": 1.91}, "neighbours": {"Fe": "6 O at 1.91 to 2.14 Å [FeO₆ octahedron, uneven bonds, angles 78 to 104°]", "Nb": "6 O at 1.89 to 2.19 Å [NbO₆ octahedron, uneven bonds, angles 77 to 105°]", "O1": "2 Nb at 1.91 and 2.19 Å and 1 Fe at 2.05 Å", "O2": "2 Fe at 1.91 and 1.97 Å and 1 Nb at 2.05 Å", "O3": "2 Nb at 1.91 and 2.09 Å and 1 Fe at 2.13 Å", "O4": "1 Nb at 1.89 Å and 2 Fe at 1.98 and 2.14 Å"}, "shortest_distances_of_other_pairs_Å": {"Fe–Nb": 3.1, "Fe–Fe": 3.44, "Nb–Nb": 3.58}, "lowest_mixture_of_other_formulas": [{"formula": "Nb2O5", "space_group": "C2/c", "share_of_atoms": 0.583, "formation_energy_eV_per_atom": -2.995, "structure_is_from": "the Materials Project"}, {"formula": "Fe2O3", "space_group": "R-3c", "share_of_atoms": 0.417, "formation_energy_eV_per_atom": -1.703, "structure_is_from": "the Materials Project"}], "energy_above_that_mixture_meV_per_atom": 3}, "measured": ["Measured on NbFeO4 (alloy, Pbcn): band gap 2.08 eV (photoelectrochemical spectral response).", "Measured on FeNbO4 (phase not stated): optical gap 2.05 eV (indirect, photoelectrolysis quantum efficiency).", "Measured on NbFeO4 (P2/c): volume 10.82 Å³/atom (diffraction)."], "structure": {"cell": {"a": 5.613, "b": 9.345, "c": 5.014}, "sites": [["Fe", "4a", 0.0728, 0.1186, 0], ["Nb", "4a", 0.077, 0.6285, 0.0231], ["O", "4a", 0.1241, 0.2404, 0.3363], ["O", "4a", 0.1384, 0.0143, 0.6672], ["O", "4a", 0.134, 0.5092, 0.6765], ["O", "4a", 0.1402, 0.7398, 0.3306]], "relaxed_in": "r²SCAN+U (U = 2.5 eV on Fe)", "before_relaxation": {"source": "a calculated one from the Materials Project", "space_group": "Pna2_1", "cell": {"a": 5.699, "b": 9.458, "c": 5.103}, "sites": [["Fe", "4a", 0.0759, 0.1207, 0], ["Nb", "4a", 0.081, 0.6271, 0.0217], ["O", "4a", 0.1153, 0.24, 0.3283], ["O", "4a", 0.1374, 0.0156, 0.6582], ["O", "4a", 0.1368, 0.5096, 0.6679], ["O", "4a", 0.1433, 0.7406, 0.3262]]}}, "notes_on_the_results": {"notes": ["Through its 6 O, Fe shares edges with 2 Nb, and corners with 4 Fe (Fe–O–Fe 125 to 130°) and 4 Nb. Through its 6 O, Nb shares edges with 2 Fe, and corners with 4 Fe and 4 Nb (Nb–O–Nb 123 to 127°).", "The crystal lies 20 meV per atom above another structure of this formula, a measured one (COD 2002235) in space group P2/c. That structure has a formation energy of −2.474 eV per atom and 10.9 Å³ per atom, and is listed with 12 atoms in its primitive cell. On its own mesh of k-points, that structure's gap is 2.7 eV in r²SCAN+U (a full calculation may find another magnetic order, and a gap that differs by about 1 eV).", "Occupations of the d shells' natural orbitals, out of 1 for each spin, with U = 2.5 eV on Fe: Fe, majority 1.00 × 2, 0.99 × 3 and minority 0.26, 0.22, 0.11, 0.10, 0.09.", "The band gap is indirect, from the zone-boundary point k = (0.5, 0.5, 0.5) to a point near k = (0, 0, 0.43). The least direct gap lies at the zone-boundary point k = (0.5, 0.5, 0.5). Here k is in the reciprocal axes of the conventional cell."]}, "run_times": {"relaxation_and_ground_state": ["The learned potential PET-OMat, first guess at the structure, which DFT may not use (24 atoms): 9 s on 4 vCPUs (Intel Xeon).", "r²SCAN+U single point, 7 runs (24 atoms, spin-polarised): from 21 s (24 k-points, light settings) to 1.8 min (36 k-points) on 4 vCPUs (Intel Xeon), summing to 4.9 min.", "r²SCAN+U single point, 10 runs (spin-polarised): from 9 s (48 atoms, 12 k-points, light settings) to 54 s (24 atoms, 150 k-points) on 16 vCPUs, summing to 4.1 min.", "r²SCAN+U relaxation, 2 runs (24 atoms, 36 k-points, spin-polarised): 36 s (6 steps) and 40 s (7 steps) on 16 vCPUs (Intel Xeon).", "r²SCAN+U single point (24 atoms, 24 k-points, light settings): 24 s on 4 vCPUs (Intel Xeon).", "r²SCAN+U single point with band energies, 4 runs (24 atoms, 150 k-points, spin-polarised): from 23 s (bands at 6 k-points) to 1.8 min (bands at 90 k-points) on 16 vCPUs, summing to 4.0 min.", "Together these used 2.9 vCPU-hours."]}}